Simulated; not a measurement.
{"formula": "SrIrAl2", "space_group": "R3m", "property": "plasma frequency and Fermi velocity", "method": {"name": "r²SCAN", "program": "The DFT code and BoltzTraP2 26.3.1", "known_error": "In our tests on 28 metals, its plasma frequencies missed the measured ones by 13% in the median and were mostly too high, most of all in the magnets Fe and FeSn, at 1.7 and 2.6 times the measured."}, "notes": ["BoltzTraP2 interpolated the bands from 264 irreducible k-points. The sums over the Fermi surface are at 300 K, without spin–orbit coupling. The plasma frequency is Drude's, unscreened. All electrons are taken to have one mean free path λ, which isn't calculated. Correlations that make electrons heavier are left out."], "values": {"plasma_frequency_eV": 4.41, "rms_fermi_velocity_1e5_m_per_s": 6.77, "resistivity_times_mean_free_path_1e-16_ohm_m2": 18.6, "lowest_plasma_frequency_eV": 1.59, "highest_plasma_frequency_eV": 5.28, "resistivity_times_mean_free_path_along_best_axis_1e-16_ohm_m2": 13.3, "resistivity_times_mean_free_path_along_worst_axis_1e-16_ohm_m2": 86.6}, "structure": {"cell": {"a": 4.338, "c": 17.111}, "sites": [["Sr", "3a", 0, 0, 0], ["Ir", "3a", 0, 0, 0.1829], ["Al", "3a", 0, 0, 0.5265], ["Al", "3a", 0, 0, 0.8119]], "relaxed_in": "r²SCAN", "starting_structure": "a calculated one from the Alexandria database"}, "ground_state": {"method": "r²SCAN", "program": "dft", "energy_above_hull_meV_per_atom": 46, "magnetic_order": "none"}, "notes_on_the_results": {"notes": ["The plasma frequency is 5.28 eV in the ab plane and 1.59 along c, with a root mean square of 4.41. On their own k-mesh, these sums have 0.38 states per eV and atom at the Fermi level.", "The resistivity times λ is 13.3 × 10⁻¹⁶ Ω m² in the ab plane and 86.6 along c, with a harmonic mean of 18.6.", "The remaining notes are on the crystal's structure and ground state.", "The crystal lies 46 meV per atom above another structure of this formula, one built by analogy with a form of SrIrIn₂, in space group Cmcm."]}, "run_times": {"this_property": ["r²SCAN single point with band energies, 3 runs (4 atoms, 675 k-points): from 16 s (bands at 98 k-points) to 32 s (bands at 320 k-points) on 4 vCPUs (Intel Xeon), summing to 74 s.", "BoltzTraP2, band interpolation and Boltzmann transport, 2 runs (4 atoms, 3 bands): 8 s (98 irreducible k-points) and 9 s (264 irreducible k-points) on 4 vCPUs (Intel Xeon).", "Together these used 6.1 vCPU-minutes."]}}